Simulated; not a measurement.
{"formula": "Ga3AlAs4", "space_group": "P-43m", "property": "doping limits", "method": {"name": "r²SCAN supercells of the charged native defects, at one k-point, corrected for their size, and set against HSE06's band edges, with the energies of some that come near setting a limit from a larger supercell of 96 atoms", "program": "VASP 6.6.1, with our DFT code for the band edges and the permittivity, and pydefect 0.10.1 for the correction", "known_error": "Where two crystals' limits differed by 0.75 eV or more, the one with the lower value had reached the higher measured carrier density in 26 of 26 p-type pairs, mostly against three oxides, and 36 of 47 n-type ones, and in wide gaps the limits can be too hopeful by 0.7 eV or more."}, "notes": ["The limits are from vacancies of Ga, Al and As; interstitial Ga, Al and As; the antisites As on Ga, As on Al, Ga on As, Ga on Al and Al on As. Net charges are in brackets, with any spin. With its electrons paired, each is taken at its usual charges, or, if it has none, at growing charges of both signs, up to one that is too great for it, and beyond 4 only as far as its ions' full charges lead. Unpaired electrons are tried where one of those states has a level for them. A listed state needn't be the defect's stable one anywhere in the gap, and at a high charge may include carriers that the host traps beside it. The supercell has 48 atoms, and its images lie 9.8 Å apart. There, at one mean-value k-point, away from Γ, VASP relaxed 71 defect structures with PBEsol, and then, with r²SCAN, each defect's best at each charge that it held. A relaxation stops, often at its first step in the second functional, once it is predicted to gain under 4 meV more in the first or 8 meV in the second, and that gain is counted. One that runs out of steps may have up to 50 meV left. The size correction (after Kumagai and Oba) uses a static permittivity of 12.6.", "A limit is the Fermi level at which the first of these native defects costs nothing, and says nothing of whether a dopant dissolves or is shallow.", "The remaining notes are on the crystal's structure and ground state.", "The gap in r²SCAN is typically 20 to 30% too narrow, by our tests."], "values": {"host_band_gap_eV": 1.66, "p_type_limit_above_valence_band_eV": -0.59, "n_type_limit_below_conduction_band_eV": -0.22, "growth_for_these_limits": "the best for each doping"}, "structure": {"cell": {"a": 5.671}, "sites": [["Ga", "3c", 0, 0.5, 0.5], ["Al", "1a", 0, 0, 0], ["As", "4e", 0.2498, 0.2498, 0.2498]], "relaxed_in": "r²SCAN", "starting_structure": "an ordered model of a disordered alloy, made by putting other elements into a structure from the Materials Project or the Crystallography Open Database and relaxing it with the learned potential PET-OMat"}, "ground_state": {"method": "r²SCAN", "program": "our DFT code", "energy_above_hull_meV_per_atom": 3, "magnetic_order": "none"}, "notes_on_the_results": {"notes": ["Aligned by the mean electrostatic potential, HSE06's valence-band top lies 0.18 eV below r²SCAN's, and its conduction-band bottom 0.20 eV above r²SCAN's, whose gap is 1.28 eV with the supercell's settings. The chemical potentials are bounded by the crystal's competing phases, calculated in our DFT code with r²SCAN at 0 K. Any lower form of its own formula is ignored. These energies put the crystal 3 meV per atom above its competing phases of other formulas, which is within the functional's error, so it is taken as level with them, which narrows the chemical potentials' range or fixes them.", "With r²SCAN, VASP also relaxed the defects that come within 0.2 eV of setting a limit in a larger supercell, of 96 atoms whose images lie 13.9 Å apart, and corrected them likewise. That changed their energies by −0.05 eV for interstitial Al (3+), +0.02 eV for As on Al (2+), −0.01 eV for As on Ga (2+), −0.08 eV for interstitial Ga (3+), −0.10 eV for the Al vacancy (3−), 0.00 eV for Ga on As (2−) and −0.09 eV for the Ga vacancy (3−). The results include those changes, while the structures and the other defects' energies are the first cell's. The first cell alone gave a p-type limit of −0.60 eV and an n-type limit of −0.25 eV. In our tests, doubling the cell once more moved such defects' pinning levels by 0.03 eV on average, either way, and by 0.16 at most.", "p-type limit: −0.59 eV, counted from the valence-band top into the gap, and so inside the band. Only with the Fermi level there would interstitial Al (3+) and As on Al (2+) cost nothing. This is with chemical potentials, counted from the elements at 0 K, of −0.43 eV for Ga, −0.77 eV for Al and −0.48 eV for As, in equilibrium with solid AlAs from the Materials Project and solid GaAs from the Materials Project.", "In that growth, with the Fermi level at the valence-band top, the formation energies, in the order in which the donors would pin it, are 1.77 eV for interstitial Al (3+), 1.18 eV for As on Al (2+), 1.28 eV for As on Ga (2+), 2.19 eV for interstitial Ga (3+), 2.59 eV for the As vacancy (3+), 2.25 eV for interstitial Ga (2+, spin 1/2), 2.33 eV for interstitial Al (2+, spin 1/2), 3.73 eV for interstitial As (3+), 2.81 eV for the As vacancy (2+, spin 1/2), 1.70 eV for As on Al (+, spin 1/2), 1.72 eV for As on Ga (+, spin 1/2), 3.61 eV for interstitial As (2+, spin 1/2), 2.31 eV for interstitial Ga (+), 2.77 eV for the As vacancy (+) and 3.27 eV for interstitial As (+). Where a defect costs more at a greater charge, by these energies it never takes that charge with the Fermi level in the gap. Interstitial Al (3+) has 4 As at 2.47 Å, 4 Ga at 2.96 Å and 2 Al at 2.97 Å.", "n-type limit: −0.22 eV, counted from the conduction-band bottom into the gap, and so inside the band. Only with the Fermi level there would the Al vacancy (3−) and Ga on As (2−) cost nothing. By HSE06's edges that is too near the edge to tell whether n-type doping is hindered. This is with chemical potentials, counted from the elements at 0 K, of −0.21 eV for Ga, −0.55 eV for Al and −0.70 eV for As, in equilibrium with solid AlAs from the Materials Project and solid GaAs from the Materials Project.", "In that growth, with the Fermi level at the conduction-band bottom, the formation energies, in the order in which the acceptors would pin it, are 0.67 eV for the Al vacancy (3−), 0.45 eV for Ga on As (2−), 0.74 eV for the Ga vacancy (3−), 1.96 eV for the As vacancy (3−), 1.44 eV for Al on As (2−), 1.61 eV for the Al vacancy (2−, spin 1/2), 1.67 eV for the Ga vacancy (2−, spin 1/2), 2.30 eV for the As vacancy (2−, spin 1/2), 1.16 eV for Ga on As (−, spin 1/2), 5.98 eV for interstitial As (3−), 2.07 eV for Al on As (−, spin 1/2), 2.41 eV for the As vacancy (−) and 3.74 eV for interstitial As (−). Where a defect costs more at a greater charge, by these energies it never takes that charge with the Fermi level in the gap. Around the Al vacancy (3−), its 4 nearest As (at first 2.45 Å away) move about 0.25 Å inwards.", "Interstitial As (2−), Ga on Al (2−) and Ga on Al (−) are left out, since each doesn't hold that charge here, and gives electrons to the conduction band or to distant atoms. Whether a defect holds a charge was tested only in PBEsol or r²SCAN, so a state that is left out might be held with the Fermi level between r²SCAN's band edge and HSE06's. The n-type limit lies beyond r²SCAN's own band edge, so such a state could pin the Fermi level sooner. A hole or an electron in a wide orbital that is made of a band's own states is taken to move with that band's edge from r²SCAN to HSE06. The formation energies above include that change, which is 0.40 eV for interstitial As (3−)."]}, "run_times": {"this_property": ["Our DFT code, r²SCAN single point (8 atoms, 54 k-points): 5 s on 4 vCPUs (AMD EPYC).", "Our DFT code, HSE06 single point with band energies (8 atoms, 5×5×5 k-mesh, bands at 1 k-point): 34 s on 16 vCPUs (AMD EPYC).", "Our DFT code, r²SCAN single point with band energies (8 atoms, 5×5×5 k-mesh, bands at 4 k-points): 5 s on 4 vCPUs (AMD EPYC).", "Our DFT code, r²SCAN DFPT Γ-point phonons, permittivity and Born charges with their ground state (8 atoms, 128 k-points, 432-point k-mesh for the density and further k-points of its own for the field's response): 35 s on 16 vCPUs (AMD EPYC).", "pydefect, finite-size charge corrections, 106 runs: 1 to 3 s each on 4 vCPUs, summing to 3.9 min.", "Its runs, timed or not, include those on the perfect crystal, and any on an element, but not those behind its hull of competing phases."]}}